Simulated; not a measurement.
{"formula": "RbPuGeS4", "space_group": "P-1", "property": "relaxed structure and formation energy", "method": {"name": "r²SCAN+rVV10", "program": "dft", "known_error": "On compounds of Pa to Cm in our tests, with or without rVV10, it missed over 50 measured formation enthalpies by 0.07 to 0.08 eV per atom and 147 volumes by 2.2% on average."}, "notes": ["A learned potential took the relaxation's first steps, and DFT finished it. No distortion of lower symmetry was looked for, except any that an order of spins or orbitals brings, so the crystal may be unstable against one.", "The values with spin–orbit coupling rest on a further run, with no atom moved and the spins started along c. All the others leave it out. With Pa to Cm we haven't tested the coupling's effect on the formation energy against measurement, and it can differ much between functionals and between programs.", "The hull is built from a list of measured and predicted phases of these elements, in the same method. Most of those were relaxed by a learned potential and then loosely by DFT, which in a few left the potential's cell as it was.", "In our tests the cohesive energies of Th to Cm missed by up to 1 eV per atom.", "The density takes Pu's mass number as 244.", "A label such as S1 counts that element's sites, in the structure's order.", "Our list of phases has no other structure of this formula, so none was compared.", "A partly filled 5f shell has several states in r²SCAN, and a calculation can end in one that is up to 0.1 eV per atom above the lowest, with another gap and another ranking of the magnetic orders. An order of the 5f electrons can distort a crystal far more here than it really does: in our tests it strained a cubic one by 3.5%.", "The moments on plutonium are the spins alone, without the orbital moment, which opposes the spin and is usually as large or larger. The real moments on plutonium, and their order, may be quite different, or they may vanish. With five 5f electrons plutonium's real moment is about 1 μB at most, and with six it is zero, so a larger spin here doesn't mean a larger real moment.", "Plutonium has no stable isotope, so this crystal is radioactive.", "With spin–orbit coupling a gap in r²SCAN+rVV10 is usually too narrow, so it needn't be nearer the real one than the gap without.", "r²SCAN+rVV10 can choose the wrong magnetic order, or give one to a crystal that really has none."], "caution": "Some of these results are doubtful; see the notes after them.", "structure": {"cell": {"a": 6.583, "b": 6.702, "c": 8.9, "alpha": 89.36, "beta": 71.72, "gamma": 84.15}, "sites": [["Rb", "2i", 0.2376, 0.2517, 0.0602], ["Pu", "2i", 0.2669, 0.2901, 0.5507], ["Ge", "2i", 0.2803, 0.7504, 0.3235], ["S", "2i", 0.0759, 0.7676, 0.171], ["S", "2i", 0.0787, 0.7237, 0.5737], ["S", "2i", 0.4783, 0.5165, 0.7241], ["S", "2i", 0.488, 0.995, 0.3]], "relaxed_in": "r²SCAN+rVV10", "before_relaxation": {"source": "a calculated one from the Alexandria database", "space_group": "P2_1/m", "cell": {"a": 6.611, "b": 6.705, "c": 9.147, "beta": 107.65}, "sites": [["Rb", "2e", 0.236, 0.25, 0.4378], ["Pu", "2e", 0.2722, 0.25, 0.9479], ["Ge", "2e", 0.7244, 0.25, 0.8312], ["S", "2e", 0.9212, 0.25, 0.6745], ["S", "2e", 0.9306, 0.25, 0.0731], ["S", "4f", 0.4972, 0.5061, 0.797]]}}, "values": {"formation_energy_eV_per_atom": -1.374, "energy_above_hull_meV_per_atom": 0, "cohesive_energy_eV_per_atom": 4.36, "band_gap_eV": 0.81, "gap_is_direct": false, "least_direct_gap_eV": 0.84, "density_g_per_cm3": 4.75, "volume_Å3_per_atom": 26.49, "magnetic_order": "ferromagnetic", "kind_of_order_is_decided_in_this_method": false, "net_moment_μB_per_formula_unit": 5.0, "formation_energy_with_spin_orbit_eV_per_atom": -1.359, "band_gap_with_spin_orbit_eV": 0.64, "dimensions_of_bonding": 3, "is_polar": false, "nearest_neighbours_Å": {"Ge–S": 2.19, "Pu–S": 2.83, "Rb–S": 3.27}, "neighbours": {"Rb": "8 S at 3.27 to 3.57 Å", "Pu": "7 S at 2.83 to 3.02 Å", "Ge": "4 S (1 at 2.19, 1 at 2.21 and 2 at 2.22 Å) [GeS₄ tetrahedron, angles 101 to 116°]", "S1": "1 Ge at 2.19 Å, 1 Pu at 2.83 Å and 3 Rb (1 at 3.35, 1 at 3.55 and 1 at 3.57 Å)", "S2": "1 Ge at 2.22 Å, 2 Pu at 2.83 and 3.02 Å and 1 Rb at 3.27 Å", "S3 and S4": "1 Ge at 2.21 to 2.22 Å, 2 Pu at 2.88 to 2.95 Å and 2 Rb at 3.43 to 3.54 Å"}, "shortest_distances_of_other_pairs_Å": {"Pu–Ge": 3.46, "Rb–Ge": 3.86}, "lowest_mixture_of_other_formulas": [{"formula": "Rb2Ge2S5", "space_group": "C2/c", "share_of_atoms": 0.643, "formation_energy_eV_per_atom": -0.922, "structure_is_from": "the Materials Project"}, {"formula": "Pu2S3", "space_group": "Pnma", "share_of_atoms": 0.357, "formation_energy_eV_per_atom": -2.157, "structure_is_by_analogy": true}], "energy_above_that_mixture_meV_per_atom": -11}, "notes_on_the_results": {"notes": ["The crystal's relaxation began in space group P2_1/m with 14 atoms in the primitive cell, and didn't keep that symmetry.", "Through its 7 S, Pu shares edges with 3 Pu and 3 Ge, and a corner with 1 Ge. Through its 4 S, Ge shares edges with 3 Pu, and a corner with 1 Pu. That count leaves out Rb.", "The formation energy is relative to bcc Rb, distorted δ-Pu (not its usual form, antiferromagnetic in r²SCAN+rVV10, unlike the real metal), diamond Ge and orthorhombic S₈.", "The magnetic order is undecided, since an order that lay near or below parallel spins in rougher runs has no final run on this structure.", "The band gap is indirect, from the zone-boundary point k = (0.5, 0, 0) to Γ. Both edges of the gap belong to the majority spin. The least direct gap within one spin lies at Γ. r²SCAN puts the filled 5f levels of plutonium too high and the empty ones too low, so the real gap may be much wider than r²SCAN's. Here k is in the reciprocal axes of the conventional cell."]}, "run_times": {"relaxation_and_ground_state": ["The learned potential PET-OMat, first guess at the structure, which DFT may not use (14 atoms): 8 s on 4 vCPUs (AMD EPYC).", "r²SCAN+rVV10 single point (14 atoms, 24 k-points, spin-polarised): 2.6 min on 4 vCPUs (Intel Xeon).", "r²SCAN+rVV10 single point, 23 runs (spin-polarised): from 11 s (14 atoms, 60 k-points, light settings) to 9.1 min (28 atoms, 36 k-points, light settings) on 16 vCPUs, summing to 51 min.", "r²SCAN+rVV10 relaxation, 2 runs (spin-polarised): 3.0 min (14 atoms, 54 k-points, 8 steps) and 3.9 min (28 atoms, 30 k-points, 2 steps) on 16 vCPUs (Intel Xeon).", "r²SCAN+rVV10 relaxation (28 atoms, 40 k-points, spin-polarised, 11 steps): 30 min on 32 vCPUs (Intel Xeon).", "r²SCAN+rVV10 relaxation, with its SCF unconverged (28 atoms, 40 k-points, spin-polarised): 4.5 min on 16 vCPUs (Intel Xeon).", "r²SCAN+rVV10 single point with band energies, 3 runs (14 atoms, spin-polarised): from 79 s (45 k-points, bands at 16 k-points) to 2.8 min (120 k-points, bands at 196 k-points) on 16 vCPUs, summing to 5.6 min.", "r²SCAN+rVV10+SOC single point with band energies, 2 runs (14 atoms, 45 k-points): 7.0 min (bands at 16 k-points) and 24 min (with a search for the band edges over many further k-points) on 16 vCPUs (Intel Xeon).", "Together these used 42 vCPU-hours."]}}